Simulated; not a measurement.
{"formula": "RbBeAs", "space_group": "C2/m", "property": "band gap", "method": {"name": "HSE06, without phonons or spin–orbit coupling, but for the values that name the coupling", "program": "dft", "known_error": "In our tests on 150 semiconductors to which it gave 1 to 4 eV, HSE06 missed the measured gap by 0.3 eV on average, and was up to about 1 eV too narrow in ionic ones."}, "notes": ["Coordinates of k are in the reciprocal axes of the conventional cell."], "structure": {"cell": {"a": 13.429, "b": 3.836, "c": 6.282, "beta": 105.46}, "sites": [["Rb", "4i", 0.0902, 0, 0.3089], ["Be", "4i", 0.2163, 0, 0.9182], ["As", "4i", 0.3603, 0, 0.1987]], "relaxed_in": "r²SCAN+rVV10", "starting_structure": "a calculated one from the Open Quantum Materials Database"}, "values": {"band_gap_eV": 2.25, "gap_type": "indirect, but nearly direct", "valence_top_at": "zone-boundary point k = (1, 0, 0)", "conduction_bottom_at": "Γ", "least_direct_gap_eV": 2.27, "least_direct_gap_at": "Γ", "band_gap_with_spin_orbit_eV": 2.25}, "ground_state": {"method": "r²SCAN+rVV10", "program": "dft", "energy_above_hull_meV_per_atom": 0, "band_gap_eV": 1.94, "magnetic_order": "none"}, "notes_on_the_results": {"notes": ["Spin–orbit coupling doesn't change the gap in r²SCAN on this structure, and so is taken not to change HSE06's."]}, "run_times": {"this_property": ["HSE06 single point with band energies (6 atoms, 72 k-points, bands at 6 k-points): 8 s on 16 vCPUs (AMD EPYC).", "r²SCAN single point, 2 runs (6 atoms): 5 s (72 k-points) and 8 s (240 k-points) on 4 vCPUs (AMD EPYC).", "r²SCAN single point with band energies, 3 runs (6 atoms, 72 k-points): from 6 s (bands at 137 k-points) to 6 s (bands at 15 k-points) on 4 vCPUs (AMD EPYC), summing to 18 s.", "r²SCAN+SOC single point with band energies (6 atoms, 72 k-points, with a search for the band edges over many further k-points): 14 s on 16 vCPUs (Intel Xeon).", "Together these used 7.9 vCPU-minutes.", "Of these, the runs added for a study of the band edges with spin–orbit coupling (methods run: r²SCAN, r²SCAN+SOC) used 5.8 vCPU-minutes.", "A calculation may also rest on runs that weren't added for it."]}}